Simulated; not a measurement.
{"formula": "FeSi", "space_group": "C2/m", "property": "band gap", "method": {"name": "HSE06, without phonons or spin–orbit coupling", "program": "dft", "known_error": "In our tests HSE06 closed several narrow gaps, of up to 0.3 eV, and an optical one of 0.75 eV. A zero can also be false where the real crystal has a lower symmetry."}, "notes": ["The remaining notes are on the crystal's structure and ground state.", "r²SCAN puts the magnetic metals Cr, Fe and Co too low in energy beside many of their compounds, so one that has been made can seem unstable, most of all where that element is among its competing phases.", "r²SCAN can give a metal moments that are too large, or that the real one lacks, and can choose the wrong order."], "values": {"band_gap_eV": 0.0}, "measured": ["Measured on FeSi (cubic): band gap 0.06 eV (approximate, at or below 100 K; gap disappears on warming).", "Measured on FeSi (B20 cubic chiral, P213): band gap 0.06 eV (single crystal, electrical resistivity).", "Measured on FeSi (cubic B20, P213): band gap 0.07 eV (single crystal, infrared reflectivity)."], "structure": {"cell": {"a": 8.219, "b": 2.847, "c": 3.935, "beta": 106.38}, "sites": [["Fe", "4i", 0.1205, 0, 0.3192], ["Si", "4i", 0.38, 0, 0.1722]], "relaxed_in": "r²SCAN", "starting_structure": "a calculated one from the Alexandria database"}, "ground_state": {"method": "r²SCAN", "program": "dft", "energy_above_hull_meV_per_atom": 89, "band_gap_eV": 0.0, "magnetic_order": "antiferromagnetic"}, "notes_on_the_results": {"notes": ["The bands touch, cross or nearly do, so any gap is under 0.05 eV.", "The band edges aren't followed once the gap has closed, so how far the bands overlap or have crossed is unknown.", "The remaining notes are on the crystal's structure and ground state.", "The crystal lies 89 meV per atom above another structure of this formula, one from the Materials Project in space group P2_13."]}, "run_times": {"this_property": ["HSE06 single point with band energies (8 atoms, 225 k-points, bands at 9 k-points, spin-polarised): 31 s on 16 vCPUs (AMD EPYC).", "HSE06 single point (8 atoms, 225 k-points, spin-polarised): 20 s on 16 vCPUs (AMD EPYC).", "Together these used 14 vCPU-minutes."]}}